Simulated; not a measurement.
{"formula": "Ba2Mg6Ga3", "space_group": "P-62m", "property": "relaxed structure and formation energy", "method": {"name": "r²SCAN", "program": "dft", "known_error": "On alloys and other crystals with few anions or none in our tests, it missed measured formation enthalpies by 0.05 eV per atom and volumes by 1.5% on average. Its competing phases and elements may have used any of our builds. Put on one zero, their energies agreed within 0.13 meV per atom in nine of ten, but about one magnetic run in fifty ended in another state."}, "notes": ["A learned potential took the relaxation's first steps, and DFT finished it. No distortion of lower symmetry was looked for, except any that an order of spins or orbitals brings, so the crystal may be unstable against one.", "The hull is built from a list of measured and predicted phases of these elements, in the same method. Most of those were relaxed by a learned potential and then loosely by DFT, which in a few left the potential's cell as it was.", "The states at the Fermi level are averaged over about 0.1 eV.", "A label such as Mg1 counts that element's sites, in the structure's order.", "The formation energy is relative to bcc Ba, hcp Mg and α-Ga.", "Our list of phases has no other structure of this formula, so none was compared."], "values": {"formation_energy_eV_per_atom": -0.22, "energy_above_hull_meV_per_atom": 71, "cohesive_energy_eV_per_atom": 2.3, "band_gap_eV": 0.0, "states_at_fermi_level_per_eV_per_atom": 0.66, "unenhanced_sommerfeld_coefficient_mJ_per_K2_per_mol_of_atoms": 1.56, "density_g_per_cm3": 3.44, "volume_Å3_per_atom": 27.61, "magnetic_order": "none", "dimensions_of_bonding": 3, "is_polar": false, "nearest_neighbours_Å": {"Mg–Ga": 2.74, "Ba–Mg": 3.57}, "neighbours": {"Ba": "9 Mg (3 at 3.57 and 6 at 3.88 Å) and 6 Ga at 3.61 Å", "Mg1": "2 Ga at 2.74 Å (118° apart), 6 Mg (2 at 3.07 and 4 at 3.24 Å) and 2 Ba at 3.57 Å", "Mg2": "3 Ga (2 at 2.91 and 1 at 2.96 Å), 4 Mg at 3.24 Å and 4 Ba at 3.88 Å", "Ga": "5 Mg (2 at 2.74, 2 at 2.91 and 1 at 2.96 Å) and 4 Ba at 3.61 Å"}, "lowest_mixture_of_other_formulas": [{"formula": "BaMg5Ga2", "space_group": "Immm", "share_of_atoms": 0.727, "formation_energy_eV_per_atom": -0.261, "structure_is_from": "OQMD"}, {"formula": "BaMgGa", "space_group": "P4/nmm", "share_of_atoms": 0.273, "formation_energy_eV_per_atom": -0.372, "structure_is_from": "OQMD"}], "energy_above_that_mixture_meV_per_atom": 71}, "structure": {"cell": {"a": 8.653, "c": 4.684}, "sites": [["Ba", "2c", "1/3", "2/3", 0], ["Mg", "3f", 0.2048, 0, 0], ["Mg", "3g", 0.7103, 0, 0.5], ["Ga", "3g", 0.3681, 0, 0.5]], "relaxed_in": "r²SCAN", "before_relaxation": {"source": "a calculated one from the Alexandria database", "space_group": "P-62m", "cell": {"a": 8.804, "c": 4.556}, "sites": [["Ba", "2c", "1/3", "2/3", 0], ["Mg", "3f", 0.2004, 0, 0], ["Mg", "3g", 0.7093, 0, 0.5], ["Ga", "3g", 0.3756, 0, 0.5]]}}, "notes_on_the_results": {"notes": ["No moments survive from a start with parallel spins."]}, "run_times": {"relaxation_and_ground_state": ["The learned potential PET-MAD, first guess at the structure, which DFT may not use (11 atoms): 15 s on 4 vCPUs (AMD EPYC).", "r²SCAN single point, 4 runs (11 atoms): from 16 s (128 k-points, light settings) to 30 s (396 k-points) on 4 vCPUs (AMD EPYC), summing to 89 s.", "r²SCAN relaxation, 2 runs (11 atoms): 14 s (200 k-points, 5 steps) and 15 s (396 k-points, 4 steps) on 16 vCPUs (AMD EPYC).", "r²SCAN single point with band energies (11 atoms, 225 k-points, bands at 88 k-points): 14 s on 16 vCPUs (AMD EPYC).", "Together these used 18 vCPU-minutes."]}}